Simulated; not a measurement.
{"formula": "CrFe3As4", "space_group": "Pm", "property": "plasma frequency and Fermi velocity", "method": {"name": "r²SCAN", "program": "The DFT code and BoltzTraP2 26.3.1", "known_error": "In our tests on 28 metals, its plasma frequencies missed the measured ones by 13% in the median and were mostly too high, most of all in the magnets Fe and FeSn, at 1.7 and 2.6 times the measured."}, "notes": ["BoltzTraP2 interpolated the bands from 610 irreducible k-points. The sums over the Fermi surface are at 300 K, without spin–orbit coupling. The plasma frequency is Drude's, unscreened. All electrons are taken to have one mean free path λ, which isn't calculated. Correlations that make electrons heavier are left out.", "These are the figures of the magnetic order that is given, and can change much with that order.", "The remaining notes are on the crystal's structure and ground state.", "r²SCAN puts the magnetic metals Cr, Fe and Co too low in energy beside many of their compounds, so one that has been made can seem unstable, most of all where that element is among its competing phases.", "r²SCAN can give a metal moments that are too large, or that the real one lacks, and can choose the wrong order."], "caution": "The crystal's structure or ground state is in some doubt; see the notes after the results.", "values": {"plasma_frequency_eV": 2.0, "rms_fermi_velocity_1e5_m_per_s": 2.12, "resistivity_times_mean_free_path_1e-16_ohm_m2": 28.4, "lowest_plasma_frequency_eV": 1.6, "highest_plasma_frequency_eV": 2.43, "resistivity_times_mean_free_path_along_best_axis_1e-16_ohm_m2": 19.6, "resistivity_times_mean_free_path_along_worst_axis_1e-16_ohm_m2": 42.5}, "structure": {"cell": {"a": 5.532, "b": 3.465, "c": 6.203, "beta": 89.55}, "sites": [["Cr", "1a", 0, 0, 0], ["Fe", "1a", 0.4987, 0, 0.9193], ["Fe", "1b", 0.488, 0.5, 0.5073], ["Fe", "1b", 0.9912, 0.5, 0.4128], ["As", "1a", 0.2012, 0, 0.6312], ["As", "1a", 0.7047, 0, 0.2942], ["As", "1b", 0.2939, 0.5, 0.14], ["As", "1b", 0.7827, 0.5, 0.7858]], "relaxed_in": "r²SCAN", "starting_structure": "a calculated one from the Materials Project"}, "ground_state": {"method": "r²SCAN", "program": "dft", "energy_above_hull_meV_per_atom": 49, "magnetic_order": "antiferromagnetic"}, "notes_on_the_results": {"notes": ["The plasma frequency is 2.43 eV along b, 1.90 at 20° from c and 1.60 at 20° from the normal to the bc plane, with a root mean square of 2.00. On their own k-mesh, these sums have 0.51 states per eV and atom at the Fermi level.", "The resistivity times λ is 19.6 × 10⁻¹⁶ Ω m² along b, 32.2 at 19° from c and 42.5 at 19° from the normal to the bc plane, with a harmonic mean of 28.4.", "The remaining notes are on the crystal's structure and ground state.", "Against the structure on which the magnetic orders were first compared, the lowest one's relaxation strains the crystal by up to 2.0% and shifts atoms by up to 0.11 Å."]}, "run_times": {"this_property": ["r²SCAN single point with band energies, 6 runs (16 atoms, 336 k-points, spin-polarised): from 56 s (bands at 90 k-points) to 2.0 min (bands at 320 k-points) on 16 vCPUs (AMD EPYC), summing to 10 min.", "BoltzTraP2, band interpolation and Boltzmann transport, 3 runs (16 atoms, 16 bands): from 4 s (90 irreducible k-points) to 5 s (610 irreducible k-points) on 4 vCPUs (AMD EPYC), summing to 13 s.", "Together these used 2.7 vCPU-hours."]}}